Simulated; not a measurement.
{"formula": "Ge12Si17P3", "space_group": "P1", "property": "plasma frequency and Fermi velocity", "method": {"name": "r²SCAN", "program": "The DFT code and BoltzTraP2 26.3.1", "known_error": "In our tests on 28 metals, its plasma frequencies missed the measured ones by 13% in the median and were mostly too high, most of all in the magnets Fe and FeSn, at 1.7 and 2.6 times the measured."}, "notes": ["BoltzTraP2 interpolated the bands from 1322 irreducible k-points. The sums over the Fermi surface are at 300 K, without spin–orbit coupling. The plasma frequency is Drude's, unscreened. All electrons are taken to have one mean free path λ, which isn't calculated. Correlations that make electrons heavier are left out."], "values": {"plasma_frequency_eV": 1.71, "rms_fermi_velocity_1e5_m_per_s": 3.48, "resistivity_times_mean_free_path_1e-16_ohm_m2": 64.3, "lowest_plasma_frequency_eV": 1.44, "highest_plasma_frequency_eV": 2.06, "resistivity_times_mean_free_path_along_best_axis_1e-16_ohm_m2": 49.3, "resistivity_times_mean_free_path_along_worst_axis_1e-16_ohm_m2": 79.6}, "structure": {"cell": {"a": 6.677, "b": 10.267, "c": 10.461, "alpha": 80.37, "beta": 71.54, "gamma": 83.87}, "sites": [["Ge", "1a", 0, 0, 0], ["Ge", "1a", 0.0014, 0.3789, 0.87], ["Ge", "1a", 0.1074, 0.9594, 0.7661], ["Ge", "1a", 0.1162, 0.0885, 0.3986], ["Ge", "1a", 0.125, 0.4622, 0.2582], ["Ge", "1a", 0.492, 0.9418, 0.6915], ["Ge", "1a", 0.4948, 0.3236, 0.5537], ["Ge", "1a", 0.4957, 0.1992, 0.9398], ["Ge", "1a", 0.6121, 0.0132, 0.0845], ["Ge", "1a", 0.6225, 0.1507, 0.7051], ["Ge", "1a", 0.6245, 0.8972, 0.458], ["Ge", "1a", 0.9932, 0.5173, 0.4938], ["Si", "1a", 0.1183, 0.7228, 0.5127], ["Si", "1a", 0.1187, 0.2065, 0.0207], ["Si", "1a", 0.1183, 0.3408, 0.637], ["Si", "1a", 0.1242, 0.5844, 0.8852], ["Si", "1a", 0.4947, 0.6991, 0.4272], ["Si", "1a", 0.4989, 0.5706, 0.804], ["Si", "1a", 0.4964, 0.0693, 0.3141], ["Si", "1a", 0.4992, 0.8097, 0.0472], ["Si", "1a", 0.5058, 0.4466, 0.1801], ["Si", "1a", 0.6143, 0.5303, 0.573], ["Si", "1a", 0.6217, 0.273, 0.3213], ["Si", "1a", 0.6231, 0.405, 0.9513], ["Si", "1a", 0.6265, 0.6491, 0.1967], ["Si", "1a", 0.9934, 0.2558, 0.2458], ["Si", "1a", 0.9991, 0.7521, 0.7432], ["Si", "1a", 0.9981, 0.1404, 0.6242], ["Si", "1a", 1.003, 0.6322, 0.1079], ["P", "1a", 0.1505, 0.8176, 0.1094], ["P", "1a", 0.6333, 0.7643, 0.8237], ["P", "1a", 0.9909, 0.8894, 0.3863]], "relaxed_in": "r²SCAN", "starting_structure": "a calculated one from the Open Quantum Materials Database"}, "ground_state": {"method": "r²SCAN", "program": "dft", "energy_above_hull_meV_per_atom": 81, "magnetic_order": "none"}, "notes_on_the_results": {"notes": ["The plasma frequency is 2.06 eV at 3° from [011], 1.56 at 9° from [1−11] and 1.44 at 26° from the normal to the bc plane, with a root mean square of 1.71. On their own k-mesh, these sums have 0.19 states per eV and atom at the Fermi level.", "The resistivity times λ is 49.3 × 10⁻¹⁶ Ω m² along [011], 72.4 at 2° from [01−1] and 79.6 normal to the bc plane, with a harmonic mean of 64.3."]}, "run_times": {"this_property": ["r²SCAN single point with band energies, 7 runs (32 atoms, 72 k-points): from 63 s (bands at 58 k-points) to 7.8 min (bands at 1,322 k-points) on 16 vCPUs (AMD EPYC), summing to 26 min.", "BoltzTraP2, band interpolation and Boltzmann transport, 4 runs (32 atoms): from 2 s (5 bands, 58 irreducible k-points) to 6 s (6 bands, 1,322 irreducible k-points) on 4 vCPUs (Intel Xeon), summing to 12 s.", "Together these used 6.9 vCPU-hours."]}}